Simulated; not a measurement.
{"formula": "AgCu3F7", "space_group": "C2/m", "property": "magnetic ground state among collinear orders", "method": {"name": "r²SCAN+U (U = 3 eV on Cu)", "program": "dft", "known_error": "It can choose the wrong order, or give one to a crystal that really has none, and on three antiferromagnets of divalent Cu in our tests, r²SCAN with a U made the strongest coupling 1.3 to 1.9 times the measured one. Its competing phases and elements may have used any of our builds. Put on one zero, their energies agreed within 0.13 meV per atom in nine of ten, but about one magnetic run in fifty ended in another state."}, "notes": ["The moments are spins alone, and a site's is that within a sphere whose radius is about 0.4 of its atom's shortest bond.", "A label such as Cu1 counts that element's sites, in the structure's order.", "In our tests on five chlorides and bromides, the gap in r²SCAN with a U was up to 1.5 eV too narrow. We have tested no fluoride, whose gap may be several eV too narrow.", "Where Cu is beyond divalent, the gap and the moments can be false: r²SCAN with a U gave both to LaCuO₃, whose films are paramagnetic metals (Wang et al., arXiv:2504.07369, 2025)."], "caution": "Some of these results are doubtful; see the notes after them.", "structure": {"cell": {"a": 7.627, "b": 7.11, "c": 5.456, "beta": 113.99}, "sites": [["Ag", "2a", 0, 0, 0], ["Cu", "2b", 0, 0.5, 0], ["Cu", "4h", 0, 0.2789, 0.5], ["F", "2c", 0, 0, 0.5], ["F", "4i", 0.341, 0, 0.2663], ["F", "8j", 0.1193, 0.3, 0.2547]], "relaxed_in": "r²SCAN+U (U = 3 eV on Cu)", "starting_structure": "a calculated one from the Alexandria database"}, "values": {"magnetic_order": "antiferromagnetic", "kind_of_order_is_decided_in_this_method": true, "net_moment_μB_per_formula_unit": 0.0, "site_moments_μB": {"Cu1": [0.8, -0.8], "Cu2": [0.8, -0.8], "F2": [0.04, -0.04]}, "list_of_orders": [{"order": "the ground state's order (spins opposed in none of the Cu2–Cu2 pairs at 3.14 Å, all of the Cu1–Cu2 pairs at 3.15 Å, half of the Cu2–Cu2 pairs at 3.84 Å, all at 3.97 Å and half at 5.25 Å)", "energy_meV_per_magnetic_atom": -6.0}, {"order": "spins opposed in none of the Cu2–Cu2 pairs at 3.14 Å, none of the Cu1–Cu2 pairs at 3.15 Å, half of the Cu2–Cu2 pairs at 3.84 Å, all at 3.97 Å and half at 5.25 Å", "energy_meV_per_magnetic_atom": -5.5}, {"order": "spins opposed in all of the Cu2–Cu2 pairs at 3.14 Å, half of the Cu1–Cu2 pairs at 3.15 Å, all of the Cu2–Cu2 pairs at 3.84 Å, all at 3.97 Å and all at 5.25 Å", "energy_meV_per_magnetic_atom": -5.0}, {"order": "parallel spins", "energy_meV_per_magnetic_atom": 0}]}, "ground_state": {"method": "r²SCAN+U", "program": "dft", "energy_above_hull_meV_per_atom": 73}, "notes_on_the_results": {"notes": ["By their coarse meshes of k-points, the list's energies can be several meV off.", "Spins are opposed in all of the Cu1–Cu2 pairs at 3.15 Å and in half of the Cu2–Cu2 pairs at 3.84 Å. The spins form alternating (110) layers, 1.1 to 2.8 Å apart. The pairs that F bridges at over 140° are Cu–F–Cu at 3.97 Å (180°), all opposed.", "This is the lowest state found from 19 collinear starts. The list's distances and energies, per Cu, are from rougher runs with fewer k-points, on the structure relaxed from parallel spins. With the full k-points, and relaxed only where that promised a gain, this state lies 6.0 meV per Cu below parallel spins. Relaxing this order promised next to no gain, so its structure is the one to which the parallel start relaxed. The list leaves out further states, from −4.9 up.", "The electrons with a U may settle in several states, and this is the lowest that a search found in this cell."]}}